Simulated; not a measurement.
{"formula": "C8H5ClN2O2", "space_group": "P2_1/c", "property": "relaxed structure and formation energy", "method": {"name": "r²SCAN+rVV10", "program": "dft", "known_error": "On molecular and organic crystals with hydrogen in our tests, none with a Hubbard U, it put 14 formation energies 0.1 eV per atom below their measured enthalpies, and made volumes 5% too small, on average. Its competing phases and elements may have used any of our builds. Put on one zero, their energies agreed within 0.13 meV per atom in nine of ten, but about one magnetic run in fifty ended in another state."}, "notes": ["The hull is built from a list of measured and predicted phases of these elements, in the same method. Most of those were relaxed by a learned potential and then loosely by DFT, which in a few left the potential's cell as it was.", "The formation energy leaves out zero-point energy, which matters with so much hydrogen, and in our tests those of compounds rich in N–H bonds lay 0.06 to 0.19 eV per atom below their measured enthalpies.", "The cohesive energy is relative to free atoms, and not to free molecules.", "An organic compound can lie far above the hull and still keep, since its bonds change only over high barriers.", "The groups are judged by their atoms' distances, and leave out bonds to metals.", "A label such as C1 counts that element's sites, in the structure's order.", "The formation energy is relative to graphite, H₂ molecules, O₂ molecules, N₂ molecules and Cl₂ molecules.", "Our list of phases has no other structure of this formula, so none was compared.", "In a crystal of molecules, the gap in r²SCAN+rVV10 was typically 35 to 45% narrower than by G₀W₀ in our tests."], "structure": {"cell": {"a": 7.189, "b": 7.433, "c": 14.144, "beta": 93.24}, "sites": [["C", "4e", 0.0884, 0.2131, 0.4288], ["C", "4e", 0.1448, 0.1042, 0.8984], ["C", "4e", 0.2252, 0.1423, 0.0556], ["C", "4e", 0.2297, 0.0158, 0.9814], ["C", "4e", 0.2954, 0.1042, 0.1462], ["C", "4e", 0.305, 0.6542, 0.4979], ["C", "4e", 0.3703, 0.5668, 0.6627], ["C", "4e", 0.3742, 0.6914, 0.5897], ["H", "4e", 0.0906, 0.6326, 0.2281], ["H", "4e", 0.1024, 0.0932, 0.5631], ["H", "4e", 0.2875, 0.2004, 0.2034], ["H", "4e", 0.3085, 0.7535, 0.4422], ["H", "4e", 0.4246, 0.6039, 0.7328], ["O", "4e", 0.0058, 0.0955, 0.3805], ["O", "4e", 0.1447, 0.616, 0.294], ["N", "4e", 0.1019, 0.0564, 0.8123], ["N", "4e", 0.1396, 0.1998, 0.5221], ["Cl", "4e", 0.4696, 0.5974, 0.1145]], "relaxed_in": "r²SCAN+rVV10", "before_relaxation": {"source": "a measured one from the Crystallography Open Database", "space_group": "P2_1/c", "cell": {"a": 7.43, "b": 7.519, "c": 14.321, "beta": 94.18}, "sites": [["C", "4e", 0.0831, 0.2127, 0.4303], ["C", "4e", 0.1404, 0.1065, 0.8994], ["C", "4e", 0.2227, 0.1435, 0.0554], ["C", "4e", 0.228, 0.0194, 0.9821], ["C", "4e", 0.2945, 0.1063, 0.1451], ["C", "4e", 0.3054, 0.647, 0.4977], ["C", "4e", 0.3717, 0.5612, 0.661], ["C", "4e", 0.3765, 0.6836, 0.5885], ["H", "4e", 0.1115, 0.6396, 0.242], ["H", "4e", 0.1178, 0.1066, 0.5576], ["H", "4e", 0.2913, 0.1914, 0.194], ["H", "4e", 0.3097, 0.732, 0.4488], ["H", "4e", 0.4214, 0.5918, 0.7219], ["O", "4e", 0.0004, 0.0983, 0.3825], ["O", "4e", 0.148, 0.6114, 0.2969], ["N", "4e", 0.0984, 0.0604, 0.8141], ["N", "4e", 0.1357, 0.2004, 0.5227], ["Cl", "4e", 0.4744, 0.6096, 0.1118]]}}, "values": {"formation_energy_eV_per_atom": -0.167, "energy_above_hull_meV_per_atom": 342, "cohesive_energy_eV_per_atom": 5.16, "band_gap_eV": 2.21, "gap_is_direct": false, "least_direct_gap_eV": 2.22, "density_g_per_cm3": 1.73, "volume_Å3_per_atom": 10.48, "magnetic_order": "none", "covalent_groups_of_non_metals_per_formula_unit": {"C8H5ClN2O2": 1}, "dimensions_of_bonding": 0, "is_polar": false, "nearest_neighbours_Å": {"H–O": 1.0, "H–N": 1.03, "C–H": 1.08, "C–O": 1.24, "C–N": 1.29, "C–C": 1.38, "C–Cl": 1.74}, "neighbours": {"C1": "1 O at 1.24 Å, 1 N at 1.35 Å and 1 C at 1.49 Å", "C2 and C3": "1 N at 1.29 to 1.40 Å and 2 C at 1.38 to 1.49 Å", "C4": "3 C (1 at 1.39, 1 at 1.41 and 1 at 1.45 Å)", "C5, C6 and C7": "1 H at 1.08 Å and 2 C at 1.38 to 1.39 Å (C–C–C 117 to 120°)", "C8": "2 C at 1.39 Å (123° apart) and 1 Cl at 1.74 Å", "H1": "1 O at 1.00 Å, facing 1 O at 1.67 Å (O–H···O 163°)", "H2": "1 N at 1.03 Å, facing 1 O at 1.81 Å (N–H···O 168°)", "H3, H4 and H5": "1 C at 1.08 Å", "O1": "1 C at 1.24 Å", "O2": "1 H at 1.00 Å and 1 N at 1.35 Å", "N1": "1 C at 1.29 Å and 1 O at 1.35 Å (C–N–O 114°)", "N2": "1 H at 1.03 Å and 2 C at 1.35 and 1.40 Å (C–N–C 111°)", "Cl": "1 C at 1.74 Å"}, "lowest_mixture_of_other_formulas": [{"formula": "C", "share_of_atoms": 0.361}, {"formula": "NH4Cl", "space_group": "P-43m", "share_of_atoms": 0.333, "formation_energy_eV_per_atom": -0.706, "structure_is_from": "the Materials Project"}, {"formula": "C3H3O3N3", "space_group": "C2/c", "share_of_atoms": 0.222, "formation_energy_eV_per_atom": -0.711, "structure_is_from": "the Materials Project"}, {"formula": "CO2", "space_group": "Pa-3", "share_of_atoms": 0.083, "formation_energy_eV_per_atom": -1.384, "structure_is_from": "the Materials Project"}], "energy_above_that_mixture_meV_per_atom": 342}, "measured": ["Measured at 200 K: a = 7.430 Å, b = 7.519 Å, c = 14.321 Å and β = 94.18° (Martins et al., IUCrData, 2016; COD 1567246). The relaxed volume is 5.4% smaller. In the measured cell, the relaxed fractional coordinates put every atom but H within 0.11 Å of its measured place, and every H within 0.25 Å. A measured place of H is often rough, above all where it was found with X-rays, which hardly see H and put it too near the atom that it is bonded to."], "notes_on_the_results": {"notes": ["DFT reaches this structure both by itself and after a learned potential has taken the relaxation's first steps. No distortion of lower symmetry was looked for, except any that an order of spins or orbitals brings, so the crystal may be unstable against one.", "Its volume ends 5% smaller than in the measured structure from which it began. The calculation leaves out thermal and zero-point expansion.", "The strongest bonds, judged by their lengths, form separate C₈H₅O₂N₂Cl groups, and the shortest contact between those is H–O at 1.67 Å. Between atoms other than H it is O–O at 2.64 Å.", "No moments survive from a start with parallel spins.", "The band gap is indirect, from the zone-boundary point k = (0.5, 0, 0) to a point near k = (0.19, 0, 0.23). At their nearest, the two edges' k-points lie 0.28 Å⁻¹ apart. The least direct gap lies at the zone-boundary point k = (0.5, 0, 0). Here k is in the reciprocal axes of the conventional cell."]}, "run_times": {"relaxation_and_ground_state": ["The learned potential PET-MAD, first guess at the structure, which DFT may not use (72 atoms): 32 s on 4 vCPUs (AMD EPYC).", "r²SCAN+rVV10 single point, 2 runs (72 atoms, 12 k-points, spin-polarised): 30 to 37 s each on 16 vCPUs (Intel Xeon).", "r²SCAN+rVV10 relaxation, 5 runs (72 atoms): from 33 s (48 k-points, 2 steps) to 88 s (12 k-points, 14 steps) on 16 vCPUs (Intel Xeon), summing to 4.4 min.", "r²SCAN+rVV10 single point with band energies, 2 runs (72 atoms, 18 k-points): 37 s (bands at 43 k-points) and 55 s (bands at 53 k-points) on 16 vCPUs (Intel Xeon).", "Together these used 1.9 vCPU-hours."]}}